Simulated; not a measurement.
{"formula": "RbNaF2", "space_group": "P4/nmm", "property": "band gap", "method": {"name": "HSE06, without phonons or spin–orbit coupling, but for the values that name the coupling", "program": "dft"}, "notes": ["HSE06's band edges were sought on its k-mesh, at points where the ground state's bands lie at or near their edges, and where its own levels pointed to a narrower gap. So a place that symmetry doesn't fix is usually taken from those bands, and is only rough.", "Coordinates of k are in the reciprocal axes of the conventional cell."], "structure": {"origin_choice": 2, "cell": {"a": 4.169, "c": 8.23}, "sites": [["Rb", "2c", 0.25, 0.25, 0.3216], ["Na", "2c", 0.25, 0.25, 0.9151], ["F", "2a", 0.75, 0.25, 0], ["F", "2c", 0.25, 0.25, 0.6505]], "relaxed_in": "r²SCAN", "starting_structure": "a calculated one from the Alexandria database"}, "values": {"band_gap_eV": 7.75, "gap_type": "indirect, but nearly direct", "valence_top_at": "near k = (0.29, 0.29, 0)", "conduction_bottom_at": "Γ", "least_direct_gap_eV": 7.77, "least_direct_gap_at": "Γ", "band_gap_with_spin_orbit_eV": 7.74}, "ground_state": {"method": "r²SCAN", "program": "dft", "energy_above_hull_meV_per_atom": 46, "band_gap_eV": 6.46, "magnetic_order": "none"}, "notes_on_the_results": {"notes": ["The gap with spin–orbit coupling is HSE06's, less the 0.01 eV that the coupling takes from the gap in r²SCAN on this structure."], "on_the_method": {"known_error": "In our tests on 19 halides to which it gave over 6 eV, HSE06 was 2 eV narrower than the measured gap on average."}}, "run_times": {"this_property": ["HSE06 single point with band energies (8 atoms, 75 k-points, bands at 6 k-points): 15 s on 16 vCPUs (Intel Xeon).", "r²SCAN+SOC single point with band energies (8 atoms, 64 k-points, with a search for the band edges over many further k-points): 3 s on 16 vCPUs (AMD EPYC).", "Together these used 4.8 vCPU-minutes.", "Of these, the runs added for a study of the band edges with spin–orbit coupling (methods run: r²SCAN+SOC) used 48 vCPU-seconds.", "A calculation may also rest on runs that weren't added for it."]}}